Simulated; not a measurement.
{"formula": "RbCuPuTeSe2", "space_group": "P2_1/m", "property": "orbital make-up of the electronic states", "method": {"name": "r²SCAN+rVV10, with Löwdin's projections of the states", "program": "our DFT code", "known_error": "In our tests on 61 crystals, our DFT code and VASP agreed within 0.05 eV on a centre and 1 point on a share nine times in ten, but another choice of orbitals often changes a share by 10 to 60% of itself, and typically moves a centre by 0.1 eV, or by 0.3 for an early metal's d and 0.7 for a metal's p."}, "notes": ["Our DFT code projects the states on free atoms' orbitals, made orthogonal by Löwdin's method, and our own script averages over energy, so counts and shares are approximate.", "A shell's centre is the mean energy of the middle 80% of its filled states, over all its element's atoms, and its marks are the means around their 10% and 90% points. Its count includes its share of the bonds, so a formally empty shell has one too.", "In reality the 5f states of Pu are much changed by spin–orbit coupling and by correlation, which are left out, so their figures are only a rough guide.", "Densities of states are of both spins, and are converged to about 5%, except beside narrow peaks and in dips. Those at the Fermi level are averaged over about 0.1 eV, so beside a steep edge they take in its tail.", "The empty d shell of Rb isn't projected on, though those of Ca, Sr and Ba are. So the other atoms' figures take in part of that weight, and can read up to about a fifth higher than they would beside one of those three.", "The rest of the states lies in shells that aren't named, such as most elements' outer s, or in no orbital, as between the atoms. Most metals' empty p shells aren't projected on, so their neighbours' counts and shares take in part of that weight.", "The d shell of Pu is wide enough to take in part of the neighbours' states, so its weight in the filled states and at the Fermi level can be too high.", "These states are calculated without spin–orbit coupling, which would split Rb 4p, Se 4p and Te 5p.", "The remaining notes are on the crystal's structure and ground state.", "A partly filled 5f shell has several states in r²SCAN, and a calculation can end in one that is up to 0.1 eV per atom above the lowest, with another gap and another ranking of the magnetic orders. In our tests, r²SCAN's volumes for metals with moments on plutonium ran from 6% too small to 10% too large.", "The ground state's moments on plutonium are the spins alone, without the orbital moments that spin–orbit coupling brings. The real moments on plutonium, and their order, may be quite different, and in many such metals they vanish.", "DFT can miss strong correlation in the 5f bands of plutonium, so the real states at the Fermi level may be quite different.", "r²SCAN+rVV10 can give a metal moments that are too large, or that the real one lacks, and can choose the wrong order."], "caution": "The crystal's structure or ground state is in some doubt; see the notes after the results.", "values": {"filled_shells": {"Rb 4p": {"electrons_per_atom": 6.0, "centre_eV": -11.1, "lower_mark_eV": -11.4, "upper_mark_eV": -10.9}, "Cu 3d": {"electrons_per_atom": 9.7, "centre_eV": -2.28, "lower_mark_eV": -3.3, "upper_mark_eV": -0.9}, "Pu 6d": {"electrons_per_atom": 2.3, "centre_eV": null, "lower_mark_eV": null, "upper_mark_eV": -1.4}, "Pu 5f": {"electrons_per_atom": 5.2, "centre_eV": -1.41, "lower_mark_eV": -2.4, "upper_mark_eV": -0.4}, "Te 5s": {"electrons_per_atom": 1.8, "centre_eV": -10.9, "lower_mark_eV": -11.5, "upper_mark_eV": -7.9}, "Te 5p": {"electrons_per_atom": 4.6, "centre_eV": -2.35, "lower_mark_eV": -4.3, "upper_mark_eV": -0.5}, "Se 4p": {"electrons_per_atom": 4.6, "centre_eV": -2.46, "lower_mark_eV": -3.7, "upper_mark_eV": -1.1}}, "states_at_the_fermi_level_per_eV_per_atom": 0.44, "mean_states_per_eV_per_atom_in_ranges_from_the_fermi_level": {"−1.5 to 0 eV": 0.93, "−0.3 to 0 eV": 0.4, "0 to 0.3 eV": 0.61, "0 to 1.5 eV": 0.33}, "shares_at_the_fermi_level_percent": {"Pu 5f": 78, "Te 5p": 10, "Cu 3d": 5, "Se 4p": 3, "Pu 6d": 2, "the rest": 1}, "states_at_the_fermi_level_per_eV_per_atom_of_its_element": {"Cu 3d": 0.15, "Pu 6d": 0.054, "Pu 5f": 2.09, "Te 5s": 0.003, "Te 5p": 0.26, "Se 4p": 0.037}}, "structure": {"cell": {"a": 9.218, "b": 4.149, "c": 10.032, "beta": 109.2}, "sites": [["Rb", "2e", 0.1963, 0.25, 0.219], ["Cu", "2e", 0.0773, 0.25, 0.5852], ["Pu", "2e", 0.6741, 0.25, 0.1532], ["Te", "2e", 0.7788, 0.25, 0.4742], ["Se", "2e", 0.1175, 0.25, 0.8443], ["Se", "2e", 0.5423, 0.25, 0.8516]], "relaxed_in": "r²SCAN+rVV10", "starting_structure": "a calculated one from the Open Quantum Materials Database"}, "ground_state": {"method": "r²SCAN+rVV10", "program": "our DFT code", "energy_above_hull_meV_per_atom": 9, "magnetic_order": "ferromagnetic", "kind_of_order_is_decided_in_this_method": false}, "notes_on_the_results": {"notes": ["Part of Pu 6d lies far down, among the s bands, which pull its lower mark down to −12.5 eV, and can pull its centre too, which comes out at −4.29 eV, so neither is given as a value.", "Energies are from the Fermi level, and states are counted down to −12 eV, or −17 for Rb 4p, Pu 6d, Te 5s, Te 5p and Se 4p. A shell may have gaps between its marks, so its centre is a mean and needn't be a level. Weight in a distant band can pull a mark far out, and the centre too.", "Within 1.5 eV of the Fermi level the density of states, per eV and atom and averaged over about 0.1 eV, is highest (1.87) at the lower end of that range. Unaveraged, it is under 0.002, as in a gap or a very light band, from about +1.29 to +1.69 eV.", "The remaining notes are on the crystal's structure and ground state.", "The magnetic order is undecided, since an order that lay near or below parallel spins in rougher runs has no final run on this structure.", "A distortion to a lower symmetry strains the crystal by up to 0.8% and shifts atoms by up to 0.03 Å, which is averaged out in the structure that is given."]}, "run_times": {"this_property": ["Our DFT code, r²SCAN+rVV10 single point with density of states (48 atoms, 48 k-points, 252-point k-mesh for the density of states, spin-polarised): 2.2 h on 16 vCPUs (Intel Xeon)."]}}